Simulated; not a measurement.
{"title": "Ga(C₂H₅)₂* → GaC₂H₅* + H* + C₂H₄(g), at two bonded surface atoms (Al–H and As–Ga(C₂H₅)₂) on AlAs(110)", "sort": "β-hydride elimination", "process": "epitaxy on AlAs from the vapour, or its doping, pretreatment or contamination", "equation": "Ga(C₂H₅)₂* → GaC₂H₅* + H* + C₂H₄(g)", "surface": "AlAs(110): unreconstructed, and the face of cleavage rather than the usual one of growth. It is clean but for the reacting site. The site is two bonded surface atoms (Al and As), of which the first bears H and the second Ga(C₂H₅)₂. In the equation, * marks a group on the surface.", "series": [{"series": "β-hydride elimination, as the crystal changes (reaction: Ga(C₂H₅)₂* → GaC₂H₅* + H* + C₂H₄(g); face: (110); cover of the other sites: none; site: two bonded surface atoms; group's atom: the anion; other atom's group: H)", "what_changes": "the crystal", "here": "AlAs, at two bonded surface atoms (Al–H and As–Ga(C₂H₅)₂)"}], "method": {"slab": "The slab has 5 atomic layers, and was built at the bulk's r²SCAN+rVV10 lattice constants. Its lowest layer is held, as is the underside's ending of H. The top's reconstruction and cover were chosen, and weren't tested against others. For this record DFT relaxed all but the 24 held atoms of the slab's 88 (Al₃₀GaAs₃₀C₄H₂₃), in a periodic cell of 12.02 by 11.33 Å at 90° (1.36 nm²) that is 27.5 Å high.", "dft": "Plane-wave PAW DFT in our DFT code, with a cutoff of 510 eV (around which the plane waves fade out), a 2×2 mesh of k-points shifted from Γ by 0.5 and 0.5 of a step, Gaussian smearing of 0.02 eV and a dipole correction. Each gas is one molecule in a box, at the same cutoff. Structures were converged on r²SCAN+rVV10's own forces, to 0.03 eV/Å unless a doubt says otherwise, by our optimiser, in which a learned potential only chooses the next point. Each energy is then a single point with a search for lower electronic states, magnetic ones included. The values in HSE06-D3(BJ), rev-vdW-DF2, RPBE and ωB97M-V are such single points on r²SCAN+rVV10's structures, and not those methods' own minima or saddles. RPBE has no dispersion term, so can put a state that dispersion binds, as it does a large adsorbed molecule, far too high.", "search": "Paths were searched with the potential PET-MAD (PET-MAD-S 1.6, learned from r²SCAN without spin), with D3(BJ) added. From 6 choices of reacting atoms it relaxed 112 poses with the bonds half made, tried to climb from 16 of them to saddles, and drove the bonds from 10 other starts, and found 8 paths, repeats included. The choices were of these sorts: the group's β H atom goes to a surface Al atom that is bonded to its site; the group's β H atom goes to a surface Al atom that is three or more bonds from its site. 4 of the lowest paths were then tried in DFT. The record gives one that runs downhill from the gas if there is one, and otherwise the lowest, preferring those without side reactions. Each saddle has a negative curvature in DFT, and was followed down on both sides. A lower path, or another reaction altogether, may exist.", "zero_point_terms": "They are harmonic, from the vibrations of 16 atoms at and around the reacting bonds, with all the others held. Each is for r²SCAN+rVV10's own states, and needn't suit a method whose value is between others.", "warnings": "The optimiser's points go through the program's interface for dynamics, which can warn of a trajectory's energy whenever the search jumps to an unrelated structure. A real change of electronic state at a given structure shows against its single point, and is then listed as a doubt."}, "known_errors": ["Too few measurements were found to check this sort of step. Against 2 barriers to ethylene's leaving from ethyl groups on Si(001), with and without Ge, with zero-point terms added and the lowest of our mechanisms for each, r²SCAN+rVV10 was off by 0.06 eV on average (3% of their mean size), and too high in 1. On the same structures the error was 0.17 eV (9%) in HSE06-D3(BJ), 0.16 eV (8%) in rev-vdW-DF2, 0.59 eV (31%) in RPBE. Both references rest on desorption peaks with an assumed prefactor, and are uncertain by about 15%.", "In 94 random steps of this kind, a second search with two to four times the tries found a path more than 0.1 eV lower, or one with no barrier, in 6, where barriers averaged 1.0 eV. Six slower ones hadn't ended, and neither search can find a mechanism that wasn't among its routes.", "On our structures, mostly of non-metals, VASP's single points repeated 133 of r²SCAN+rVV10's barriers to 0.008 eV on average (1% of their mean size), and 159 reaction energies to 0.012 eV (1%). A finer k-mesh moved such values by under 0.01 eV on average (under 1%), and by 0.17 eV at most.", "Energies are electronic ones, extrapolated to no smearing, with no zero-point, thermal or entropy terms and no spin–orbit coupling. They hold for this slab and coverage, and the slab's size wasn't varied for this case."], "reacting_bonds": {"site_and_mechanism": "the group's β H atom goes to a surface Al atom that is three or more bonds from its site", "bonds_to_form": ["H85–Al1"], "bonds_to_break": ["C83–H85"], "bonds_free_to_break_or_stay": ["Ga74–C83", "Ga74–C82"]}, "outcome": "One saddle was found on the path. The path's largest rise is from the surface before the step to the products apart.", "values": [{"quantity": "barrier", "definition": "The energy of the saddle less that of the surface before the step.", "eV": {"r²SCAN+rVV10": 1.25, "HSE06-D3(BJ)": 1.41, "rev-vdW-DF2": 1.19, "RPBE": 1.28, "ωB97M-V": 1.54}, "agreement": "The slab's 4 methods with dispersion span 0.35 eV, or 28% of r²SCAN+rVV10's value.", "zero_point_term_to_add_eV": {"r²SCAN+rVV10": -0.16}}, {"quantity": "reverse barrier", "definition": "The energy of the saddle less that of the path's end.", "eV": {"r²SCAN+rVV10": 0.54, "HSE06-D3(BJ)": 0.57, "rev-vdW-DF2": 0.52, "RPBE": 0.64, "ωB97M-V": 0.74}, "agreement": "The slab's 4 methods with dispersion span 0.22 eV, or 41% of r²SCAN+rVV10's value.", "zero_point_term_to_add_eV": {"r²SCAN+rVV10": -0.04}}, {"quantity": "largest rise", "definition": "Each method's own largest rise from one state to a later one, between the reactants and the products, among the states that it calculated. In r²SCAN+rVV10 it's from the surface before the step to the products apart.", "eV": {"r²SCAN+rVV10": 1.36, "HSE06-D3(BJ)": 1.5, "rev-vdW-DF2": 1.19, "RPBE": 1.28, "ωB97M-V": 1.54}, "agreement": "The slab's 4 methods with dispersion span 0.35 eV, or 26% of r²SCAN+rVV10's value.", "zero_point_term_to_add_eV": {"r²SCAN+rVV10": -0.19}}, {"quantity": "reaction energy", "definition": "The energy of the products apart less that of the surface before the step. It's negative where the step releases energy. The surface after was relaxed from this path's end, and may not be in its lowest form.", "eV": {"r²SCAN+rVV10": 1.36, "HSE06-D3(BJ)": 1.5, "rev-vdW-DF2": 1.18, "RPBE": 0.63, "ωB97M-V": 1.44}, "agreement": "The slab's 4 methods with dispersion agree on the sign, and span 0.32 eV, or 24% of r²SCAN+rVV10's value. RPBE, without dispersion, has the same sign as r²SCAN+rVV10.", "zero_point_term_to_add_eV": {"r²SCAN+rVV10": -0.19}}, {"quantity": "reaction energy to the lowest product found", "definition": "The same equation's energy, to the lowest product of a separate search over sites and conformers, which a learned potential proposed and DFT relaxed. No path to that product was calculated. This case's series take this value. Its route or site, before it relaxed: the group's β H atom goes to a surface Al atom that is three or more bonds from its site. In it Al1 is bonded to H78, As13, As10 and As12; Ga74 is bonded to H78, C82, As4 and As6; H78 is bonded to Ga74 and Al1.", "eV": {"r²SCAN+rVV10": 1.07, "HSE06-D3(BJ)": 1.25, "rev-vdW-DF2": 0.92, "RPBE": 0.33, "ωB97M-V": 1.26}, "agreement": "The slab's 4 methods with dispersion agree on the sign, and span 0.34 eV, or 32% of r²SCAN+rVV10's value. RPBE, without dispersion, has the same sign as r²SCAN+rVV10."}, {"quantity": "reaction energy before anything leaves", "definition": "The energy of the path's end less that of the surface before the step.", "eV": {"r²SCAN+rVV10": 0.72, "HSE06-D3(BJ)": 0.84, "rev-vdW-DF2": 0.66, "RPBE": 0.65, "ωB97M-V": 0.79}, "agreement": "The slab's 4 methods with dispersion agree on the sign, and span 0.18 eV, or 25% of r²SCAN+rVV10's value. RPBE, without dispersion, has the same sign as r²SCAN+rVV10.", "zero_point_term_to_add_eV": {"r²SCAN+rVV10": -0.12}}, {"quantity": "desorption energy of what leaves", "definition": "The energy of the products apart less that of the path's end. It includes the surface's relaxation afterwards, and no barrier to it was searched for.", "eV": {"r²SCAN+rVV10": 0.64, "HSE06-D3(BJ)": 0.66, "rev-vdW-DF2": 0.52, "RPBE": -0.01, "ωB97M-V": 0.65}, "agreement": "The slab's 4 methods with dispersion agree on the sign, and span 0.14 eV, or 22% of r²SCAN+rVV10's value.", "zero_point_term_to_add_eV": {"r²SCAN+rVV10": -0.07}}], "rate_constants": {"about": "log₁₀ of rates in s⁻¹ over one saddle at one site, by harmonic transition-state theory. Each takes its method's energies, and r²SCAN+rVV10's quantum vibrations of the atoms that the zero-point terms cover, with those under 50 cm⁻¹ raised to that. The spread is that of the methods with dispersion. It isn't the whole error, since tunnelling, other paths, anharmonic motion and the other atoms' entropy are left out. None is given where a barrier is too low for the theory, or from a molecule that the method binds by under 3kT. They haven't been checked against measurements, and aren't rates of growth or etching.", "tables": [{"of": "From the surface before the step over the saddle. The products lie above this saddle, so the whole step can be far slower.", "rates": [{"celsius": 400, "log10_per_second": {"r²SCAN+rVV10": 4.1, "HSE06-D3(BJ)": 2.9, "rev-vdW-DF2": 4.6, "RPBE": 3.9, "ωB97M-V": 2.0}, "spread_in_decades": 2.6}, {"celsius": 550, "log10_per_second": {"r²SCAN+rVV10": 5.7, "HSE06-D3(BJ)": 4.7, "rev-vdW-DF2": 6.1, "RPBE": 5.5, "ωB97M-V": 3.9}, "spread_in_decades": 2.2}, {"celsius": 700, "log10_per_second": {"r²SCAN+rVV10": 6.8, "HSE06-D3(BJ)": 5.9, "rev-vdW-DF2": 7.1, "RPBE": 6.6, "ωB97M-V": 5.3}, "spread_in_decades": 1.8}]}, {"of": "Backwards from the path's end over the saddle. The molecule can desorb instead, so this doesn't rank gases by how readily they react.", "rates": [{"celsius": 400, "log10_per_second": {"r²SCAN+rVV10": 8.4, "HSE06-D3(BJ)": 8.1, "rev-vdW-DF2": 8.5, "RPBE": null, "ωB97M-V": 6.8}, "spread_in_decades": 1.7}, {"celsius": 550, "log10_per_second": {"r²SCAN+rVV10": 9.1, "HSE06-D3(BJ)": 8.8, "rev-vdW-DF2": 9.2, "RPBE": null, "ωB97M-V": 7.8}, "spread_in_decades": 1.4}, {"celsius": 700, "log10_per_second": {"r²SCAN+rVV10": 9.6, "HSE06-D3(BJ)": 9.4, "rev-vdW-DF2": 9.6, "RPBE": null, "ωB97M-V": 8.5}, "spread_in_decades": 1.1}]}]}, "states": {"about": "All of these are r²SCAN+rVV10's, unless a key names another method. An atom's number is its place in the cell, and a bonded neighbour is any atom within about 1.3 times the sum of the covalent radii, which at a saddle can be a mere contact. Energies count from the surface before the step, with any arriving gas far away. An imaginary wavenumber is from DFT's curvature along a direction that the optimiser's model gave, so its size is a lower limit. Stiff vibrations are the harmonic ones above 1300 cm⁻¹, of the atoms around the reacting bonds alone. A slab's gap and edges are those of the whole thin slab at its k-points, surface states and underside included, so they aren't the material's own. Those points omit Γ, so they can overstate even the slab's gap, and serve only to compare states. Where a molecule has no bound empty level, its LUMO is a state of its box. The dipole is the whole cell's, and is positive where its positive end is on top.", "in_order": [{"state": "the surface before the step", "is": "a minimum", "energy_eV": 0.0, "lengths_Å": {"H85–Al1": 2.6, "C83–H85": 1.1, "Ga74–C83": 2.88, "Ga74–C82": 1.96}, "bonded_neighbours_Å": {"Al1": "As12 2.41, As10 2.41, As13 2.42", "Ga74": "C82 1.96, C75 1.98, As4 2.42", "C82": "H88 1.09, H87 1.09, C83 1.53, Ga74 1.96", "C83": "H84 1.09, H86 1.09, H85 1.10, C82 1.53", "H85": "C83 1.10"}, "bader_charges_e": {"Al1": 1.98, "Ga74": 1.12, "C82": -0.35, "C83": 0.02, "H85": -0.05}, "gap_eV": {"r²SCAN+rVV10": 1.95, "HSE06-D3(BJ)": 2.31}, "band_edges_from_the_vacuum_eV": {"r²SCAN+rVV10": {"highest_filled": -5.28, "lowest_empty": -3.34}, "HSE06-D3(BJ)": {"highest_filled": -5.51, "lowest_empty": -3.2}}, "dipole_e_Å": 0.44}, {"state": "the path's start", "is": "a minimum", "energy_eV": 0.0, "lengths_Å": {"H85–Al1": 2.55, "C83–H85": 1.1, "Ga74–C83": 2.9, "Ga74–C82": 1.97}}, {"state": "the saddle", "is": "a saddle", "energy_eV": 1.25, "lengths_Å": {"H85–Al1": 1.92, "C83–H85": 1.66, "Ga74–C83": 2.42, "Ga74–C82": 2.1}, "angles_deg": {"C83–H85–Al1": 135}, "imaginary_wavenumber_per_cm": 693, "bonded_neighbours_Å": {"Al1": "H85 1.92, As13 2.43, As10 2.43, As12 2.47", "Ga74": "H85 1.92, C75 1.97, C82 2.10, C83 2.42, As4 2.41", "C82": "H88 1.08, H87 1.08, C83 1.41, Ga74 2.10", "C83": "H86 1.08, H84 1.08, C82 1.41, Ga74 2.42", "H85": "Ga74 1.92, Al1 1.92"}, "bader_charges_e": {"Al1": 2.03, "Ga74": 1.09, "C82": -0.27, "C83": -0.07, "H85": -0.48}, "gap_eV": {"r²SCAN+rVV10": 1.97, "HSE06-D3(BJ)": 2.34}, "dipole_e_Å": 0.61}, {"state": "the path's end", "is": "a minimum", "energy_eV": 0.72, "lengths_Å": {"H85–Al1": 1.89, "C83–H85": 2.62, "Ga74–C83": 2.57, "Ga74–C82": 2.51}, "bonded_neighbours_Å": {"Al1": "H85 1.89, As13 2.42, As10 2.43, As12 2.46", "Ga74": "H85 1.66, C75 1.97, C82 2.51, As4 2.42", "C82": "H88 1.08, H87 1.08, C83 1.34, Ga74 2.51", "C83": "H86 1.08, H84 1.08, C82 1.34", "H85": "Ga74 1.66, Al1 1.89"}, "bader_charges_e": {"Al1": 2.05, "Ga74": 1.09, "C82": -0.11, "C83": -0.08, "H85": -0.57}, "gap_eV": {"r²SCAN+rVV10": 1.96, "HSE06-D3(BJ)": 2.32}, "dipole_e_Å": 0.72, "other_bonds_since_the_reactants": "Ga74–H85 formed"}, {"state": "the surface after the step", "is": "a minimum", "lengths_Å": {"H85–Al1": 1.88}, "stiff_vibrations_per_cm": [1427, 1520, 3014, 3054], "bonded_neighbours_Å": {"Al1": "H85 1.88, As13 2.42, As10 2.44, As12 2.45", "Ga74": "H85 1.66, C75 1.96, As4 2.40", "H85": "Ga74 1.66, Al1 1.88"}, "bader_charges_e": {"Al1": 2.05, "Ga74": 1.05, "H85": -0.58}, "gap_eV": {"r²SCAN+rVV10": 1.95, "HSE06-D3(BJ)": 2.31}, "band_edges_from_the_vacuum_eV": {"r²SCAN+rVV10": {"highest_filled": -5.37, "lowest_empty": -3.42}, "HSE06-D3(BJ)": {"highest_filled": -5.59, "lowest_empty": -3.28}}, "dipole_e_Å": 0.38, "other_bonds_since_the_reactants": "Ga74–H85 formed"}, {"state": "the leaving gas", "is": "a molecule of C₂H₄", "stiff_vibrations_per_cm": [1387, 1473, 1682, 3119, 3135, 3195, 3225], "bonded_neighbours_Å": {"C82": "H88 1.08, H87 1.08, C83 1.32", "C83": "H84 1.08, H86 1.08, C82 1.32"}, "bader_charges_e": {"C82": -0.03, "C83": -0.03}, "homo_lumo_gap_eV": {"r²SCAN+rVV10": 6.24, "HSE06-D3(BJ)": 7.1}}]}, "structures": {"about": "Positions in Å of the reacting groups and the atoms that hold them, with the vacuum along +z. The slab is periodic in its plane, so two bonded atoms may be printed a cell apart. The minima and saddles are r²SCAN+rVV10's.", "the path's start": "Al1 -0.02 -0.49 14.86; As4 2.05 4.21 15.26; As10 1.99 -1.64 15.52; As12 -2.03 -1.68 15.49; As13 0.00 1.35 13.30; Ga74 2.02 2.59 17.06; C75 3.72 1.68 17.45; C82 0.37 2.28 18.09; C83 -0.42 1.10 17.54; H84 -1.34 0.91 18.11; H85 -0.76 1.31 16.52; H86 0.16 0.17 17.56; H87 0.66 2.09 19.13; H88 -0.25 3.18 18.08", "the saddle": "Al1 0.13 -0.26 15.03; As4 1.94 4.14 15.22; As10 2.05 -1.68 15.49; As12 -1.91 -1.54 15.54; As13 -0.01 1.35 13.22; Ga74 1.70 2.42 16.88; C75 3.17 1.38 17.67; C82 0.19 2.72 18.31; C83 -0.41 1.59 17.72; H84 -1.28 1.72 17.08; H85 0.44 1.06 16.40; H86 -0.30 0.61 18.18; H87 0.70 2.59 19.26; H88 -0.26 3.68 18.11", "the path's end": "Al1 0.10 -0.24 15.03; As4 1.95 4.13 15.23; As10 2.03 -1.65 15.50; As12 -1.93 -1.54 15.55; As13 -0.01 1.34 13.20; Ga74 1.65 2.24 16.71; C75 3.16 1.49 17.72; C82 0.56 3.46 18.61; C83 -0.22 2.38 18.47; H84 -1.12 2.43 17.87; H85 0.47 1.15 16.26; H86 0.01 1.44 18.95; H87 1.45 3.45 19.24; H88 0.30 4.41 18.16"}, "run_times": ["relaxations with the learned potential PET-MAD and D3(BJ) (88 atoms): 72 s on 8 vCPUs (Intel Xeon).", "search for the step's paths with the learned potential PET-MAD and D3(BJ) (88 atoms): 2,200 s on 16 vCPUs (AMD EPYC).", "r²SCAN+rVV10 relaxation in our DFT code, with the learned potential PET-MAD choosing the steps, 5 runs (82 to 88 atoms): 69 to 285 s each on 16 vCPUs (AMD EPYC, Intel Xeon).", "r²SCAN+rVV10 single point in our DFT code, with a search for lower electronic states, 8 runs (82 to 88 atoms): 92 to 377 s each on 16 vCPUs (AMD EPYC, Intel Xeon).", "r²SCAN+rVV10 search for saddles and their ends in our DFT code, with the learned potential PET-MAD choosing the steps (88 atoms): 1,240 s on 16 vCPUs (AMD EPYC).", "search for the lowest product with the learned potential PET-MAD and D3(BJ) (88 atoms): 426 s on 16 vCPUs (AMD EPYC).", "r²SCAN+rVV10 relaxation of a molecule in our DFT code, with the learned potential PET-MAD choosing the steps (6 atoms): 50 s on 8 vCPUs (Intel Xeon).", "r²SCAN+rVV10 single point of a molecule in our DFT code, with a search for lower electronic states (6 atoms): 51 s on 8 vCPUs (Intel Xeon).", "rev-vdW-DF2 single point in our DFT code, with a search for lower electronic states, 2 runs (82 to 88 atoms): 74 to 154 s each on 16 vCPUs (AMD EPYC, Intel Xeon).", "RPBE single point in our DFT code, with a search for lower electronic states, 2 runs (82 to 88 atoms): 52 to 66 s each on 16 vCPUs (AMD EPYC).", "HSE06-D3(BJ) single point in our DFT code, with a search for lower electronic states, 2 runs (82 to 88 atoms): 21 to 23 s each on one H100.", "ωB97M-V single point in our DFT code, with a search for lower electronic states, 2 runs (82 to 88 atoms): 55 to 57 s each on one H100.", "rev-vdW-DF2 single point of a molecule in our DFT code, with a search for lower electronic states (6 atoms): 27 s on 8 vCPUs (Intel Xeon).", "RPBE single point of a molecule in our DFT code, with a search for lower electronic states (6 atoms): 25 s on 8 vCPUs (Intel Xeon).", "HSE06-D3(BJ) single point of a molecule in our DFT code, with a search for lower electronic states (6 atoms): 37 s on 8 vCPUs (Intel Xeon).", "ωB97M-V single point of a molecule in our DFT code, with a search for lower electronic states (6 atoms): 78 s on 8 vCPUs (Intel Xeon).", "rev-vdW-DF2 single points on 3 structures in our DFT code, with a search for lower electronic states (88 atoms): 304 s on 16 vCPUs (Intel Xeon).", "RPBE single points on 3 structures in our DFT code, with a search for lower electronic states (88 atoms): 469 s on 16 vCPUs (Intel Xeon).", "HSE06-D3(BJ) single points on 3 structures in our DFT code, with a search for lower electronic states (88 atoms): 63 s on one H100.", "ωB97M-V single points on 3 structures in our DFT code, with a search for lower electronic states (88 atoms): 162 s on one H100.", "r²SCAN+rVV10 force constants by finite differences in our DFT code, 4 runs (82 to 88 atoms): 789 to 2,887 s each on 16 vCPUs (AMD EPYC, Intel Xeon).", "r²SCAN+rVV10 force constants by finite differences in our DFT code (6 atoms): 294 s on 8 vCPUs (Intel Xeon)."]}